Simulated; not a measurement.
{"formula": "C7H6ClNO", "space_group": "P2_1/c", "property": "Bader charges", "method": {"name": "r²SCAN+rVV10, with Bader's analysis of the density", "program": "our DFT code", "known_error": "In our tests on over 100 crystals, our DFT code's and VASP's mean charges of an element differed by 0.01 e in the median, and by about 0.3 e at most, in perchlorates, where our DFT code's match a calculation with all the electrons."}, "notes": ["Sites are numbered by element in the order of the structure's list, and are given only where an element's atoms differ by 0.05 e or more.", "A Bader charge is not an oxidation state: in a salt it's usually smaller, and in an alloy it also counts how the atoms share the space.", "Our own script averages the atoms' charges, and gives any maximum of the density on a bond between two like atoms of a non-metal or metalloid to those atoms.", "The remaining notes are on the crystal's structure and ground state.", "In a crystal of molecules, the gap in r²SCAN+rVV10 was typically 35 to 45% narrower than by G₀W₀ in our tests."], "structure": {"cell": {"a": 3.761, "b": 13.737, "c": 12.707, "beta": 92.97}, "sites": [["C", "4e", 0.0365, 0.034, 0.2558], ["C", "4e", 0.0305, 0.6334, 0.4078], ["C", "4e", 0.0942, 0.1211, 0.2016], ["C", "4e", 0.142, 0.0236, 0.361], ["C", "4e", 0.2748, 0.1956, 0.2576], ["C", "4e", 0.3104, 0.1002, 0.4153], ["C", "4e", 0.3797, 0.1865, 0.3635], ["H", "4e", 0.0614, 0.195, 0.0472], ["H", "4e", 0.0899, 0.0261, 0.7865], ["H", "4e", 0.0929, 0.5446, 0.9006], ["H", "4e", 0.3941, 0.0925, 0.4977], ["H", "4e", 0.5164, 0.2465, 0.4032], ["H", "4e", 0.5038, 0.5396, 0.5749], ["O", "4e", 0.3397, 0.5938, 0.5553], ["N", "4e", 0.25, 0.5724, 0.451], ["Cl", "4e", 0.3836, 0.1963, 0.6952]], "relaxed_in": "r²SCAN+rVV10", "starting_structure": "a measured one from the Crystallography Open Database"}, "values": {"mean_charges_e": {"C": 0.1, "H": 0.17, "O": -0.77, "N": -0.67, "Cl": -0.26}, "charges_of_unlike_sites_e": {"C1": -0.01, "C2": 0.67, "C3": 0.04, "C4": -0.02, "C5": 0.04, "C6": -0.03, "C7": 0.01, "H1": 0.1, "H2": 0.08, "H3": 0.05, "H4": 0.05, "H5": 0.11, "H6": 0.62}, "mean_basin_volumes_Å3": {"C": 10.2, "H": 5.6, "O": 16.1, "N": 12.1, "Cl": 29.2}}, "ground_state": {"method": "r²SCAN+rVV10", "program": "our DFT code", "energy_above_hull_meV_per_atom": 399, "magnetic_order": "none"}, "notes_on_the_results": {"notes": ["The remaining notes are on the crystal's structure and ground state.", "Its volume ends 8% smaller than in the measured structure from which it began. The calculation leaves out thermal and zero-point expansion."]}, "run_times": {"this_property": ["Our DFT code, r²SCAN+rVV10 single point with Bader charges (64 atoms, 64 k-points): 43 s on 16 vCPUs (Intel Xeon)."]}}